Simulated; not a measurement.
{"material": "CoSi₂ on BP(110)", "family": "semiconductors under one contact", "design": {"semiconductor": "BP", "face": "(110)", "contact": "CoSi2"}, "name": "CoSi₂ on BP(110)", "semiconductor": "BP", "semiconductor_face": "(110)", "contact": "CoSi2", "contact_structure": "fluorite type", "contact_space_group": "Fm-3m", "spin": "none, so any magnetic order is left out", "terminating_element": null, "segregated_element": null, "method": "Periodic cells of alternating semiconductor and contact, each with two interfaces and its own orientation of the contact, which takes the strain. The learned potential PET-MAD chose each cell's endings and arrangement. Our DFT code then relaxed all but the semiconductor's middle in r²SCAN (PAW, 480 eV). A barrier joins r²SCAN's Fermi level to the bulk's HSE06 band edges through the electrostatic potential in that middle, with spin–orbit coupling in the valence edge. It and the interface energy are means of the cell's two interfaces. The interface energy is against the bulk semiconductor and the strained contact, whose strain energy is the learned potential's, at the chemical potentials given, which are in the middle of any range that is left free, and against the pure element for any added atoms. That with no reservoir has each cell at the potentials that favour it least, of those that the two crystals allow. A relaxation has settled once its forces are under 0.12 eV/Å and the next step promises under 0.03 eV, or once they are under 0.35 eV/Å and two steps have gained under 0.03 eV.", "check_against_measurements": {"summary": "The calculated electron barriers were compared with 84 published values, for cleanly laid metals and a few silicides on 16 semiconductors, and their difference between two semiconductors under one contact was 0.42 eV off (root mean square), or 0.38 eV without two partly finished cases. Diamond, SiC, GaN and ZnO were then set aside, as their barriers had been 0.6 to 1.2 eV off in separate checks of changing the contact, and on the other eleven it was 0.30 eV off, against 0.58 eV for predicting none, with barriers that were 0.16 eV too low on average, and nearly 0.4 eV on ZnS, ZnTe and CdTe. The difference between two contacts on one III–V crystal was worse than predicting none, and so was that between two nitrides or other such compounds on Si or Ge. On Ge, counting a later comparison, six of the seven contacts that were calculated under 0.35 eV measure 0.49 to 0.60. The ordered alloys, InAs, GaSb, AlSb, AlP, BP, BAs, BeTe, CdSe, the polar faces of CdS, compound contacts on any of these but Si and Ge, hole barriers, interface energies and the effect of changing the face are unchecked.", "properties": {"electron barrier": {"bar": "missed, with an error in a change of 0.42 eV, against a bar of 0.40 and 1.50 for predicting no change, once two partly finished cases are counted", "least_change_taken_as_resolved": "0.45 eV"}}, "failed": {"a barrier's change between two contacts on one III–V crystal": "an error in a change of 0.22 eV, against a bar of 0.40 and 0.17 for predicting no change", "a barrier's change between two nitrides or other such compounds on Si or Ge": "an error in a change of 0.36 eV, against a bar of 0.40 and 0.26 for predicting no change"}}, "notes": ["every interface is clean and at 0 K; the search lets the outer 3 to 4 Å of each crystal mix, which for a reactive metal can take up most or all of the contact, as that may be only 11 Å thick", "the search is short and can miss the lowest arrangement, and the barriers have no image lowering or band bending", "the k-mesh is shifted to leave out the zone's centre, so states at a band's very edge aren't sampled; a negative barrier means that the Fermi level lies in the band, and its size is rough", "VASP supplied the band edges' small steps from the k-mesh to the true extrema, and the spin–orbit shift"], "caution": "Some of these results are doubtful; see the notes after them.", "electron_barrier_eV": 1.2, "hole_barrier_eV": 0.75, "hse06_band_gap_eV": 1.95, "interface_energy_J_per_m2": 1.77, "interface_energy_with_no_reservoir_J_per_m2": 1.89, "values_are": "means over the cells", "cells_without_a_result": 0, "barrier_standard_error_eV": 0.08, "barrier_standard_error_is": "from the 0.14 eV by which such a contact's cells usually scatter", "chemical_potentials_against_the_elements_eV": {"B": -0.48, "P": -0.48, "Co": -0.62, "Si": -0.31}, "cells": [{"contact_face": "(110)", "contact_strains_percent": [-1.5, -1.5], "area_angstrom2": 58.1, "formula": "B48Co21P48Si42", "electron_barrier_eV": 1.22, "hole_barrier_eV": 0.73, "interface_energy_J_per_m2": 1.66, "k_mesh": [4, 4, 1], "largest_force_eV_per_angstrom": 0.1, "relaxation_settled": true, "thickest_mixed_layer_angstrom": 0.0, "contact_atoms": 63, "contact_atoms_over_3.6_angstrom_from_the_semiconductors": 45, "structure_from_the_learned_potential": {"lattice_angstrom": [[6.409, 0.0, 0.0], [0.0, 9.064, 0.0], [1.584, -2.272, 32.675]], "species": ["Si", "Si", "Si", "Si", "Co", "Si", "Si", "Co", "Co", "Si", "Si", "Si", "Si", "Si", "Co", "Si", "Co", "Co", "B", "P", "B", "B", "B", "P", "P", "P", "P", "P", "B", "P", "P", "B", "B", "B", "B", "P", "B", "P", "B", "P", "B", "P", "B", "P", "B", "P", "B", "P", "B", "P", "B", "P", "B", "P", "B", "P", "B", "P", "B", "P", "B", "P", "B", "P", "B", "P", "B", "P", "B", "P", "B", "P", "B", "P", "B", "P", "B", "P", "B", "P", "B", "P", "B", "P", "B", "P", "B", "P", "B", "P", "B", "P", "B", "P", "B", "P", "B", "P", "B", "B", "B", "P", "P", "B", "P", "P", "P", "P", "P", "B", "B", "B", "P", "B", "Co", "Co", "Si", "Co", "Si", "Si", "Si", "Si", "Si", "Co", "Co", "Si", "Si", "Co", "Si", "Si", "Si", "Si", "Co", "Co", "Co", "Si", "Si", "Si", "Si", "Si", "Si", "Co", "Co", "Co", "Si", "Si", "Si", "Si", "Si", "Si", "Co", "Co", "Co", "Si", "Si", "Si", "Si", "Si", "Si"], "cartesian_positions_angstrom": [[6.297, 8.766, -12.593], [1.951, 5.722, -12.592], [2.041, 1.212, -12.581], [6.25, 4.257, -12.555], [6.285, 1.965, -12.52], [4.133, 2.721, -12.51], [4.205, 7.289, -12.51], [4.099, 5.017, -12.49], [2.042, 8.001, -12.482], [1.046, 2.698, -10.856], [0.92, 7.108, -10.83], [3.152, 8.855, -10.749], [2.97, 4.332, -10.736], [5.227, 1.238, -10.658], [5.357, 8.093, -10.647], [5.134, 5.774, -10.629], [3.093, 2.001, -10.553], [0.812, 4.927, -10.548], [4.872, 2.305, -8.872], [0.08, 3.518, -8.842], [4.745, 6.771, -8.828], [1.492, 6.709, -8.797], [1.676, 2.3, -8.789], [3.104, 7.81, -8.764], [3.278, 3.405, -8.724], [6.342, 7.904, -8.713], [4.817, 1.142, -7.268], [1.611, 1.126, -7.258], [3.199, -0.01, -7.237], [4.816, 5.667, -7.216], [1.593, 5.639, -7.199], [6.41, 0.035, -7.2], [6.414, 4.543, -7.166], [3.221, 4.567, -7.147], [4.816, 6.808, -5.612], [3.203, 3.39, -5.595], [4.799, 2.254, -5.623], [3.215, 7.939, -5.614], [1.612, 6.807, -5.613], [-0.008, 3.384, -5.604], [1.601, 2.258, -5.624], [0.008, 7.941, -5.607], [0.0, 0.0, -4.006], [4.807, 5.665, -4.006], [0.0, 4.532, -4.006], [4.807, 1.133, -4.006], [3.205, 0.0, -4.006], [1.602, 5.665, -4.006], [3.205, 4.532, -4.006], [1.602, 1.133, -4.006], [1.602, 2.266, -2.403], [0.0, 7.931, -2.403], [1.602, 6.798, -2.403], [0.0, 3.399, -2.403], [4.807, 2.266, -2.403], [3.205, 7.931, -2.403], [4.807, 6.798, -2.403], [3.205, 3.399, -2.403], [3.205, 4.532, -0.801], [1.602, 1.133, -0.801], [3.205, 9.064, -0.801], [1.602, 5.665, -0.801], [6.409, 4.532, -0.801], [4.807, 1.133, -0.801], [6.409, 9.064, -0.801], [4.807, 5.665, -0.801], [4.807, 6.798, 0.801], [3.205, 3.399, 0.801], [4.807, 2.266, 0.801], [3.205, 7.931, 0.801], [1.602, 6.798, 0.801], [0.0, 3.399, 0.801], [1.602, 2.266, 0.801], [0.0, 7.931, 0.801], [0.0, 0.0, 2.403], [4.807, 5.665, 2.403], [0.0, 4.532, 2.403], [4.807, 1.133, 2.403], [3.205, 0.0, 2.403], [1.602, 5.665, 2.403], [3.205, 4.532, 2.403], [1.602, 1.133, 2.403], [1.602, 2.266, 4.006], [0.0, 7.931, 4.006], [1.602, 6.798, 4.006], [0.0, 3.399, 4.006], [4.807, 2.266, 4.006], [3.205, 7.931, 4.006], [4.807, 6.798, 4.006], [3.205, 3.399, 4.006], [3.209, 4.539, 5.614], [1.59, 1.116, 5.604], [3.199, -0.01, 5.624], [1.605, 5.672, 5.607], [0.004, 4.54, 5.612], [4.802, 1.122, 5.595], [-0.012, -0.015, 5.624], [4.812, 5.671, 5.614], [4.816, 2.297, 7.147], [1.598, 2.271, 7.166], [1.594, 6.828, 7.199], [3.186, 3.367, 7.198], [0.001, 3.397, 7.216], [4.791, 6.782, 7.238], [3.204, 7.92, 7.256], [0.0, 7.935, 7.268], [1.524, 5.63, 8.713], [4.868, 1.131, 8.724], [4.694, 5.536, 8.766], [3.268, 0.03, 8.787], [3.083, 4.435, 8.798], [6.334, 4.496, 8.829], [1.67, 1.247, 8.843], [0.054, 0.032, 8.874], [2.399, 2.653, 10.549], [4.685, 8.795, 10.552], [0.311, 3.498, 10.631], [0.53, 5.818, 10.641], [0.409, 8.027, 10.659], [4.558, 2.059, 10.738], [4.737, 6.584, 10.749], [2.504, 4.836, 10.83], [2.635, 0.424, 10.856], [3.626, 5.728, 12.483], [5.685, 2.745, 12.493], [5.791, 5.018, 12.509], [5.719, 0.449, 12.511], [1.463, 8.756, 12.522], [1.428, 1.984, 12.556], [3.629, 8.003, 12.582], [3.536, 3.448, 12.591], [1.472, 6.492, 12.59], [4.676, 8.767, 14.413], [0.394, 5.73, 14.43], [2.496, 2.718, 14.43], [2.512, 0.443, 14.454], [4.662, 6.477, 14.451], [0.347, 3.462, 14.441], [4.662, 1.974, 14.444], [0.413, 8.014, 14.452], [2.551, 5.003, 14.446], [1.465, 8.756, 16.338], [3.596, 5.745, 16.338], [5.705, 2.715, 16.339], [5.72, 0.438, 16.338], [1.443, 6.482, 16.337], [3.559, 3.462, 16.338], [1.453, 1.973, 16.338], [3.622, 8.024, 16.338], [5.749, 4.992, 16.337], [4.673, 8.767, 18.263], [0.392, 5.73, 18.243], [2.494, 2.719, 18.246], [2.51, 0.444, 18.223], [4.66, 6.479, 18.224], [0.345, 3.462, 18.236], [4.66, 1.974, 18.233], [0.41, 8.014, 18.223], [2.549, 5.003, 18.229]]}, "structure_relaxed_in_r2scan": {"lattice_angstrom": [[6.409, 0.0, 0.0], [0.0, 9.064, 0.0], [1.594, -2.259, 32.709]], "species": ["Si", "Si", "Si", "Si", "Co", "Si", "Si", "Co", "Co", "Si", "Si", "Si", "Si", "Si", "Co", "Si", "Co", "Co", "B", "P", "B", "B", "B", "P", "P", "P", "P", "P", "B", "P", "P", "B", "B", "B", "B", "P", "B", "P", "B", "P", "B", "P", "B", "P", "B", "P", "B", "P", "B", "P", "B", "P", "B", "P", "B", "P", "B", "P", "B", "P", "B", "P", "B", "P", "B", "P", "B", "P", "B", "P", "B", "P", "B", "P", "B", "P", "B", "P", "B", "P", "B", "P", "B", "P", "B", "P", "B", "P", "B", "P", "B", "P", "B", "P", "B", "P", "B", "P", "B", "B", "B", "P", "P", "B", "P", "P", "P", "P", "P", "B", "B", "B", "P", "B", "Co", "Co", "Si", "Co", "Si", "Si", "Si", "Si", "Si", "Co", "Co", "Si", "Si", "Co", "Si", "Si", "Si", "Si", "Co", "Co", "Co", "Si", "Si", "Si", "Si", "Si", "Si", "Co", "Co", "Co", "Si", "Si", "Si", "Si", "Si", "Si", "Co", "Co", "Co", "Si", "Si", "Si", "Si", "Si", "Si"], "cartesian_positions_angstrom": [[6.275, 8.751, -12.611], [1.928, 5.704, -12.596], [2.044, 1.198, -12.59], [6.245, 4.232, -12.568], [6.275, 1.942, -12.536], [4.108, 2.704, -12.533], [4.205, 7.268, -12.538], [4.094, 5.003, -12.496], [2.02, 7.98, -12.507], [1.017, 2.671, -10.854], [0.932, 7.073, -10.826], [3.156, 8.838, -10.77], [2.943, 4.307, -10.748], [5.192, 1.226, -10.645], [5.344, 8.071, -10.681], [5.129, 5.764, -10.622], [3.064, 1.982, -10.621], [0.784, 4.894, -10.568], [4.902, 2.306, -8.877], [0.085, 3.523, -8.821], [4.742, 6.759, -8.816], [1.493, 6.728, -8.795], [1.672, 2.299, -8.8], [3.108, 7.833, -8.764], [3.271, 3.413, -8.717], [6.337, 7.92, -8.726], [4.818, 1.153, -7.266], [1.61, 1.132, -7.255], [3.202, 0.003, -7.232], [4.816, 5.668, -7.2], [1.592, 5.642, -7.202], [6.407, 0.033, -7.2], [6.416, 4.547, -7.162], [3.229, 4.556, -7.154], [4.815, 6.811, -5.609], [3.205, 3.392, -5.596], [4.801, 2.256, -5.622], [3.213, 7.944, -5.615], [1.611, 6.806, -5.615], [-0.005, 3.386, -5.603], [1.604, 2.257, -5.625], [0.006, 7.941, -5.608], [0.0, 0.0, -4.006], [4.807, 5.665, -4.006], [0.0, 4.532, -4.006], [4.807, 1.133, -4.006], [3.205, 0.0, -4.006], [1.602, 5.665, -4.006], [3.205, 4.532, -4.006], [1.602, 1.133, -4.006], [1.602, 2.266, -2.403], [0.0, 7.931, -2.403], [1.602, 6.798, -2.403], [0.0, 3.399, -2.403], [4.807, 2.266, -2.403], [3.205, 7.931, -2.403], [4.807, 6.798, -2.403], [3.205, 3.399, -2.403], [3.205, 4.532, -0.801], [1.602, 1.133, -0.801], [3.205, 9.064, -0.801], [1.602, 5.665, -0.801], [6.409, 4.532, -0.801], [4.807, 1.133, -0.801], [6.409, 9.064, -0.801], [4.807, 5.665, -0.801], [4.807, 6.798, 0.801], [3.205, 3.399, 0.801], [4.807, 2.266, 0.801], [3.205, 7.931, 0.801], [1.602, 6.798, 0.801], [0.0, 3.399, 0.801], [1.602, 2.266, 0.801], [0.0, 7.931, 0.801], [0.0, 0.0, 2.403], [4.807, 5.665, 2.403], [0.0, 4.532, 2.403], [4.807, 1.133, 2.403], [3.205, 0.0, 2.403], [1.602, 5.665, 2.403], [3.205, 4.532, 2.403], [1.602, 1.133, 2.403], [1.602, 2.266, 4.006], [0.0, 7.931, 4.006], [1.602, 6.798, 4.006], [0.0, 3.399, 4.006], [4.807, 2.266, 4.006], [3.205, 7.931, 4.006], [4.807, 6.798, 4.006], [3.205, 3.399, 4.006], [3.211, 4.54, 5.614], [1.596, 1.12, 5.602], [3.204, -0.009, 5.624], [1.606, 5.675, 5.608], [0.006, 4.545, 5.608], [4.805, 1.126, 5.595], [-0.008, -0.009, 5.621], [4.813, 5.678, 5.614], [4.827, 2.289, 7.154], [1.605, 2.28, 7.16], [1.597, 6.831, 7.198], [3.19, 3.375, 7.199], [0.004, 3.401, 7.198], [4.801, 6.8, 7.231], [3.209, 7.929, 7.252], [0.007, 7.95, 7.263], [1.524, 5.652, 8.723], [4.868, 1.144, 8.715], [4.703, 5.564, 8.76], [3.269, 0.03, 8.798], [3.089, 4.459, 8.793], [6.338, 4.491, 8.814], [1.682, 1.255, 8.818], [0.091, 0.038, 8.873], [2.38, 2.628, 10.563], [4.656, 8.778, 10.618], [0.316, 3.497, 10.618], [0.528, 5.804, 10.677], [0.377, 8.023, 10.641], [4.538, 2.04, 10.744], [4.75, 6.57, 10.766], [2.526, 4.807, 10.822], [2.612, 0.406, 10.851], [3.614, 5.714, 12.502], [5.689, 2.737, 12.491], [5.798, 5.002, 12.533], [5.702, 0.438, 12.527], [1.459, 8.74, 12.53], [1.43, 1.967, 12.562], [3.637, 7.996, 12.585], [3.524, 3.438, 12.59], [1.46, 6.486, 12.605], [4.666, 8.762, 14.441], [0.388, 5.726, 14.453], [2.502, 2.7, 14.451], [2.495, 0.437, 14.46], [4.645, 6.483, 14.455], [0.345, 3.461, 14.432], [4.677, 1.96, 14.444], [0.403, 7.995, 14.453], [2.552, 4.978, 14.456], [1.45, 8.744, 16.351], [3.598, 5.734, 16.351], [5.716, 2.716, 16.35], [5.708, 0.446, 16.35], [1.438, 6.487, 16.35], [3.56, 3.462, 16.35], [1.456, 1.945, 16.351], [3.621, 8.007, 16.351], [5.74, 4.976, 16.351], [4.666, 8.765, 18.261], [0.388, 5.729, 18.249], [2.502, 2.703, 18.251], [2.494, 0.44, 18.24], [4.645, 6.486, 18.246], [0.344, 3.464, 18.269], [4.677, 1.964, 18.258], [0.404, 7.998, 18.249], [2.553, 4.982, 18.246]]}}, {"contact_face": "(111)", "contact_strains_percent": [-1.5, -3.5], "area_angstrom2": 58.1, "formula": "B49Co22P52Si40", "electron_barrier_eV": 1.13, "hole_barrier_eV": 0.81, "interface_energy_J_per_m2": 1.91, "rough_electron_barriers_at_the_semiconductors_upper_and_lower_faces_from_the_field_in_its_middle_eV": [1.02, 1.25], "k_mesh": [4, 4, 1], "largest_force_eV_per_angstrom": 0.102, "relaxation_settled": true, "thickest_mixed_layer_angstrom": 0.0, "contact_atoms": 62, "contact_atoms_over_3.6_angstrom_from_the_semiconductors": 36, "structure_from_the_learned_potential": {"lattice_angstrom": [[-6.409, 0.0, 0.0], [-3.205, -9.064, 0.0], [-2.766, 0.261, 33.399]], "species": ["Si", "Si", "Si", "Si", "Si", "Si", "Si", "Si", "Si", "Si", "Co", "Co", "Co", "Co", "Co", "Si", "Si", "Si", "Si", "Si", "Co", "P", "B", "P", "P", "B", "B", "P", "P", "P", "B", "B", "P", "B", "B", "P", "B", "B", "P", "P", "B", "P", "P", "B", "B", "P", "B", "P", "B", "P", "B", "P", "B", "P", "B", "P", "B", "P", "B", "P", "B", "P", "B", "P", "B", "P", "B", "P", "B", "P", "B", "P", "B", "P", "B", "P", "B", "P", "B", "P", "B", "P", "B", "P", "B", "P", "B", "P", "B", "P", "B", "P", "B", "P", "B", "P", "B", "P", "B", "P", "B", "P", "B", "P", "B", "P", "B", "P", "B", "P", "B", "B", "P", "P", "B", "P", "P", "B", "B", "P", "P", "P", "Si", "Co", "Si", "Si", "Si", "Si", "Co", "Co", "Co", "Co", "Co", "Si", "Si", "Si", "Si", "Si", "Si", "Si", "Si", "Si", "Si", "Co", "Co", "Co", "Co", "Co", "Si", "Si", "Si", "Si", "Si", "Si", "Si", "Si", "Si", "Si", "Co", "Co", "Co", "Co", "Co"], "cartesian_positions_angstrom": [[-1.842, -1.41, -15.42], [-1.837, -5.016, -15.197], [-8.257, -8.633, -15.129], [-5.029, -3.192, -15.136], [-5.046, -6.797, -15.079], [-6.054, -1.401, -13.713], [-2.981, -3.224, -13.711], [-6.221, -8.528, -13.637], [-6.039, -4.969, -13.633], [-2.931, -6.827, -13.598], [-1.88, -1.351, -13.267], [-8.182, -4.991, -12.979], [-8.311, -8.668, -12.703], [-5.026, -3.123, -12.619], [-5.078, -6.807, -12.53], [-4.033, -8.794, -12.391], [-7.294, -3.031, -12.326], [-3.839, -5.043, -12.084], [-7.235, -6.713, -12.065], [-3.704, -1.28, -11.995], [-6.331, -4.736, -11.012], [-4.926, -7.872, -10.462], [-3.223, -8.942, -10.474], [-4.724, -3.36, -10.433], [-7.979, -7.972, -10.323], [-3.241, -0.101, -10.311], [-3.185, -4.49, -10.273], [-1.574, -3.481, -10.273], [-6.408, -5.632, -8.927], [-6.409, -1.107, -8.91], [-4.814, -2.234, -8.824], [-4.834, -6.772, -8.805], [-3.21, -5.688, -8.793], [-1.562, -2.26, -8.776], [-7.997, -6.761, -8.77], [-3.182, -1.166, -8.754], [-6.404, -4.534, -7.256], [-3.198, -9.054, -7.251], [-4.816, -3.396, -7.233], [-4.808, -7.932, -7.223], [-3.204, -4.527, -7.205], [-8.0, -7.929, -7.206], [-1.586, -3.402, -7.192], [-6.401, -9.071, -7.182], [-8.01, -6.794, -5.605], [-6.407, -1.128, -5.629], [-4.804, -6.798, -5.614], [-3.203, -1.138, -5.595], [-4.81, -2.267, -5.616], [-6.405, -5.664, -5.633], [-1.597, -2.265, -5.599], [-3.205, -5.661, -5.606], [-6.409, -4.532, -4.006], [-8.012, -7.931, -4.006], [-3.205, -4.532, -4.006], [-4.807, -7.931, -4.006], [-3.205, 0.0, -4.006], [-4.807, -3.399, -4.006], [0.0, 0.0, -4.006], [-1.602, -3.399, -4.006], [-4.807, -2.266, -2.403], [-6.409, -5.665, -2.403], [-1.602, -2.266, -2.403], [-3.205, -5.665, -2.403], [-4.807, -6.798, -2.403], [-3.205, -1.133, -2.403], [-8.012, -6.798, -2.403], [-6.409, -1.133, -2.403], [-3.205, 0.0, -0.801], [-4.807, -3.399, -0.801], [0.0, 0.0, -0.801], [-1.602, -3.399, -0.801], [-3.205, -4.532, -0.801], [-4.807, -7.931, -0.801], [-6.409, -4.532, -0.801], [-8.012, -7.931, -0.801], [-4.807, -6.798, 0.801], [-3.205, -1.133, 0.801], [-8.012, -6.798, 0.801], [-6.409, -1.133, 0.801], [-1.602, -2.266, 0.801], [-3.205, -5.665, 0.801], [-4.807, -2.266, 0.801], [-6.409, -5.665, 0.801], [-3.205, -4.532, 2.403], [-4.807, -7.931, 2.403], [-6.409, -4.532, 2.403], [-8.012, -7.931, 2.403], [0.0, 0.0, 2.403], [-1.602, -3.399, 2.403], [-3.205, 0.0, 2.403], [-4.807, -3.399, 2.403], [-1.602, -2.266, 4.006], [-3.205, -5.665, 4.006], [-4.807, -2.266, 4.006], [-6.409, -5.665, 4.006], [-8.012, -6.798, 4.006], [-6.409, -1.133, 4.006], [-4.807, -6.798, 4.006], [-3.205, -1.133, 4.006], [-0.005, 0.021, 5.63], [-1.603, -3.414, 5.611], [-3.216, 0.006, 5.592], [-4.808, -3.42, 5.57], [-6.407, -4.542, 5.643], [-8.007, -7.917, 5.629], [-3.203, -4.546, 5.598], [-4.819, -7.922, 5.625], [-4.838, -2.284, 7.132], [-3.234, -1.146, 7.165], [-1.627, -2.248, 7.186], [-4.792, -6.764, 7.215], [-3.185, -5.683, 7.204], [-6.422, -1.181, 7.205], [-7.981, -6.78, 7.235], [-6.407, -5.624, 7.334], [-4.866, -3.48, 8.642], [-3.25, -4.475, 8.674], [-3.167, -0.048, 8.726], [-1.728, -3.333, 8.805], [-4.859, -7.932, 8.844], [-7.822, -7.788, 8.928], [-6.238, -0.139, 9.246], [-6.532, -4.659, 9.41], [-2.684, -1.061, 10.446], [-2.604, -4.953, 10.504], [-5.647, -6.566, 10.52], [-5.637, -2.735, 10.574], [-7.83, -6.807, 10.977], [-1.518, -2.966, 10.994], [-4.385, -8.439, 11.134], [-4.946, -0.706, 11.17], [-4.747, -4.708, 11.302], [-3.609, -2.876, 11.982], [-6.888, -4.801, 11.985], [-3.57, -6.56, 12.047], [-6.603, -8.366, 12.062], [-0.477, -1.205, 12.104], [-7.872, -6.611, 13.449], [-1.472, -2.973, 13.49], [-4.679, -1.07, 13.507], [-4.595, -8.379, 13.538], [-4.669, -4.756, 13.539], [-6.822, -4.793, 14.249], [-3.58, -2.899, 14.247], [-6.783, -1.156, 14.32], [-6.736, -8.357, 14.298], [-3.555, -6.56, 14.32], [-2.483, -1.123, 15.133], [-8.88, -8.375, 15.149], [-5.68, -6.554, 15.159], [-2.505, -4.739, 15.137], [-5.706, -2.976, 15.094], [-6.788, -4.786, 16.577], [-3.569, -2.955, 16.579], [-6.756, -1.114, 16.601], [-6.765, -8.371, 16.607], [-3.585, -6.538, 16.631], [-5.723, -6.583, 17.507], [-2.462, -4.732, 17.482], [-5.723, -2.985, 17.383], [-2.439, -1.139, 17.425], [-8.906, -8.318, 17.482]]}, "structure_relaxed_in_r2scan": {"lattice_angstrom": [[-6.409, 0.0, 0.0], [-3.205, -9.064, 0.0], [-2.499, 0.259, 33.368]], "species": ["Si", "Si", "Si", "Si", "Si", "Si", "Si", "Si", "Si", "Si", "Co", "Co", "Co", "Co", "Co", "Si", "Si", "Si", "Si", "Si", "Co", "P", "B", "P", "P", "B", "B", "P", "P", "P", "B", "B", "P", "B", "B", "P", "B", "B", "P", "P", "B", "P", "P", "B", "B", "P", "B", "P", "B", "P", "B", "P", "B", "P", "B", "P", "B", "P", "B", "P", "B", "P", "B", "P", "B", "P", "B", "P", "B", "P", "B", "P", "B", "P", "B", "P", "B", "P", "B", "P", "B", "P", "B", "P", "B", "P", "B", "P", "B", "P", "B", "P", "B", "P", "B", "P", "B", "P", "B", "P", "B", "P", "B", "P", "B", "P", "B", "P", "B", "P", "B", "B", "P", "P", "B", "P", "P", "B", "B", "P", "P", "P", "Si", "Co", "Si", "Si", "Si", "Si", "Co", "Co", "Co", "Co", "Co", "Si", "Si", "Si", "Si", "Si", "Si", "Si", "Si", "Si", "Si", "Co", "Co", "Co", "Co", "Co", "Si", "Si", "Si", "Si", "Si", "Si", "Si", "Si", "Si", "Si", "Co", "Co", "Co", "Co", "Co"], "cartesian_positions_angstrom": [[-1.838, -1.337, -15.433], [-1.864, -4.948, -15.084], [-8.256, -8.559, -15.212], [-5.056, -3.156, -15.118], [-5.068, -6.741, -15.094], [-6.034, -1.35, -13.77], [-3.002, -3.172, -13.677], [-6.155, -8.507, -13.724], [-6.148, -4.938, -13.608], [-2.969, -6.751, -13.61], [-1.853, -1.312, -13.277], [-8.282, -4.909, -12.703], [-8.24, -8.582, -12.935], [-5.058, -3.093, -12.622], [-5.127, -6.808, -12.516], [-3.948, -8.767, -12.369], [-7.266, -2.938, -12.29], [-4.004, -5.018, -12.09], [-7.291, -6.711, -12.036], [-3.764, -1.221, -12.093], [-6.298, -4.739, -11.031], [-4.964, -7.876, -10.434], [-3.301, -8.955, -10.419], [-4.696, -3.357, -10.454], [-8.036, -7.968, -10.293], [-3.286, -0.099, -10.35], [-3.101, -4.495, -10.355], [-1.528, -3.46, -10.278], [-6.419, -5.621, -8.915], [-6.419, -1.114, -8.874], [-4.812, -2.252, -8.826], [-4.849, -6.763, -8.822], [-3.208, -5.678, -8.82], [-1.563, -2.271, -8.763], [-8.0, -6.768, -8.763], [-3.19, -1.166, -8.776], [-6.415, -4.529, -7.251], [-3.196, -9.052, -7.239], [-4.82, -3.399, -7.229], [-4.811, -7.93, -7.235], [-3.211, -4.528, -7.219], [-8.001, -7.923, -7.196], [-1.597, -3.398, -7.183], [-6.404, -9.072, -7.194], [-8.011, -6.794, -5.599], [-6.408, -1.127, -5.624], [-4.803, -6.807, -5.62], [-3.204, -1.137, -5.6], [-4.811, -2.267, -5.616], [-6.402, -5.668, -5.63], [-1.599, -2.264, -5.593], [-3.209, -5.663, -5.612], [-6.409, -4.532, -4.006], [-8.012, -7.931, -4.006], [-3.205, -4.532, -4.006], [-4.807, -7.931, -4.006], [-3.205, 0.0, -4.006], [-4.807, -3.399, -4.006], [0.0, 0.0, -4.006], [-1.602, -3.399, -4.006], [-4.807, -2.266, -2.403], [-6.409, -5.665, -2.403], [-1.602, -2.266, -2.403], [-3.205, -5.665, -2.403], [-4.807, -6.798, -2.403], [-3.205, -1.133, -2.403], [-8.012, -6.798, -2.403], [-6.409, -1.133, -2.403], [-3.205, 0.0, -0.801], [-4.807, -3.399, -0.801], [0.0, 0.0, -0.801], [-1.602, -3.399, -0.801], [-3.205, -4.532, -0.801], [-4.807, -7.931, -0.801], [-6.409, -4.532, -0.801], [-8.012, -7.931, -0.801], [-4.807, -6.798, 0.801], [-3.205, -1.133, 0.801], [-8.012, -6.798, 0.801], [-6.409, -1.133, 0.801], [-1.602, -2.266, 0.801], [-3.205, -5.665, 0.801], [-4.807, -2.266, 0.801], [-6.409, -5.665, 0.801], [-3.205, -4.532, 2.403], [-4.807, -7.931, 2.403], [-6.409, -4.532, 2.403], [-8.012, -7.931, 2.403], [0.0, 0.0, 2.403], [-1.602, -3.399, 2.403], [-3.205, 0.0, 2.403], [-4.807, -3.399, 2.403], [-1.602, -2.266, 4.006], [-3.205, -5.665, 4.006], [-4.807, -2.266, 4.006], [-6.409, -5.665, 4.006], [-8.012, -6.798, 4.006], [-6.409, -1.133, 4.006], [-4.807, -6.798, 4.006], [-3.205, -1.133, 4.006], [-0.005, 0.024, 5.63], [-1.61, -3.412, 5.603], [-3.217, 0.005, 5.605], [-4.812, -3.421, 5.56], [-6.414, -4.536, 5.639], [-8.008, -7.911, 5.638], [-3.204, -4.551, 5.611], [-4.817, -7.918, 5.619], [-4.847, -2.289, 7.106], [-3.248, -1.141, 7.187], [-1.637, -2.252, 7.176], [-4.803, -6.756, 7.203], [-3.182, -5.674, 7.243], [-6.426, -1.18, 7.199], [-7.962, -6.769, 7.249], [-6.4, -5.602, 7.324], [-4.871, -3.457, 8.616], [-3.282, -4.455, 8.752], [-3.208, -0.069, 8.788], [-1.699, -3.313, 8.8], [-4.868, -7.944, 8.783], [-7.823, -7.767, 8.963], [-6.249, -0.118, 9.24], [-6.508, -4.646, 9.394], [-2.438, -1.045, 10.458], [-2.339, -4.901, 10.475], [-5.478, -6.511, 10.446], [-5.449, -2.63, 10.531], [-7.625, -6.699, 10.956], [-1.293, -2.921, 10.965], [-4.279, -8.39, 11.076], [-4.648, -0.582, 10.917], [-4.498, -4.639, 11.04], [-3.376, -2.875, 11.923], [-6.607, -4.733, 11.931], [-3.349, -6.537, 11.947], [-6.403, -8.274, 12.013], [-0.196, -1.096, 11.997], [-7.621, -6.527, 13.387], [-1.218, -2.899, 13.403], [-4.409, -0.995, 13.395], [-4.361, -8.302, 13.466], [-4.416, -4.7, 13.389], [-6.552, -4.71, 14.188], [-3.347, -2.858, 14.162], [-6.513, -1.086, 14.215], [-6.491, -8.3, 14.24], [-3.321, -6.478, 14.233], [-2.234, -1.069, 15.064], [-8.636, -8.3, 15.074], [-5.444, -6.484, 15.12], [-2.262, -4.676, 15.105], [-5.458, -2.91, 15.071], [-6.552, -4.699, 16.507], [-3.311, -2.893, 16.505], [-6.49, -1.058, 16.501], [-6.477, -8.291, 16.536], [-3.324, -6.475, 16.544], [-5.459, -6.464, 17.464], [-2.246, -4.681, 17.477], [-5.458, -2.919, 17.389], [-2.179, -1.087, 17.351], [-8.621, -8.279, 17.378]]}}, {"contact_face": "(110)", "contact_strains_percent": [4.4, 4.4], "area_angstrom2": 43.6, "formula": "B36Co16P36Si32", "electron_barrier_eV": 1.25, "hole_barrier_eV": 0.7, "interface_energy_J_per_m2": 1.73, "k_mesh": [6, 4, 1], "largest_force_eV_per_angstrom": 0.07, "relaxation_settled": true, "thickest_mixed_layer_angstrom": 0.0, "contact_atoms": 48, "contact_atoms_over_3.6_angstrom_from_the_semiconductors": 36, "structure_from_the_learned_potential": {"lattice_angstrom": [[3.205, 4.532, 0.0], [-6.409, 4.532, 0.0], [-1.615, -1.144, 33.758]], "species": ["Si", "Si", "Co", "Si", "Si", "Co", "Si", "Si", "Co", "Si", "Co", "Si", "B", "P", "P", "B", "P", "B", "P", "P", "B", "B", "P", "B", "B", "P", "B", "P", "B", "P", "B", "P", "B", "P", "B", "P", "B", "P", "B", "P", "B", "P", "B", "P", "B", "P", "B", "P", "B", "P", "B", "P", "B", "P", "B", "P", "B", "P", "B", "P", "B", "P", "B", "P", "B", "P", "B", "P", "B", "P", "B", "P", "B", "P", "B", "B", "P", "P", "B", "P", "B", "P", "P", "B", "Si", "Co", "Si", "Co", "Si", "Si", "Co", "Si", "Si", "Co", "Si", "Si", "Co", "Co", "Si", "Si", "Si", "Si", "Co", "Co", "Si", "Si", "Si", "Si", "Co", "Co", "Si", "Si", "Si", "Si", "Co", "Co", "Si", "Si", "Si", "Si"], "cartesian_positions_angstrom": [[-2.428, 5.528, -12.504], [-4.209, 3.09, -12.452], [-3.355, 7.692, -12.446], [-0.929, 0.837, -12.385], [0.678, 3.214, -12.362], [-0.094, 5.445, -12.313], [-2.28, 2.248, -10.829], [-4.216, 6.351, -10.817], [-3.3, 4.316, -10.799], [-5.664, 4.348, -10.745], [-0.037, 1.979, -10.519], [-1.192, 5.192, -10.227], [1.548, 2.412, -8.906], [-0.129, 3.548, -8.858], [-3.244, 3.385, -8.819], [-1.595, 2.264, -8.799], [-3.124, 7.878, -8.808], [-1.554, 6.681, -8.759], [-4.811, 5.717, -7.299], [1.614, 5.641, -7.249], [-6.38, 4.54, -7.228], [-3.214, 4.554, -7.216], [-1.604, 5.646, -7.156], [-0.003, 4.545, -7.152], [-1.606, 6.802, -5.586], [-3.215, 3.403, -5.618], [1.611, 2.269, -5.629], [-3.194, 7.942, -5.615], [-1.6, 2.262, -5.626], [0.009, 3.386, -5.6], [-3.205, 4.532, -4.006], [-1.602, 5.665, -4.006], [0.0, 0.0, -4.006], [-4.807, 5.665, -4.006], [0.0, 4.532, -4.006], [-1.602, 1.133, -4.006], [-1.602, 6.798, -2.403], [-3.205, 3.399, -2.403], [1.602, 2.266, -2.403], [-3.205, 7.931, -2.403], [-1.602, 2.266, -2.403], [0.0, 3.399, -2.403], [-3.205, 4.532, -0.801], [-1.602, 5.665, -0.801], [0.0, 0.0, -0.801], [-4.807, 5.665, -0.801], [0.0, 4.532, -0.801], [-1.602, 1.133, -0.801], [-1.602, 6.798, 0.801], [-3.205, 3.399, 0.801], [1.602, 2.266, 0.801], [-3.205, 7.931, 0.801], [-1.602, 2.266, 0.801], [0.0, 3.399, 0.801], [-3.205, 4.532, 2.403], [-1.602, 5.665, 2.403], [0.0, 0.0, 2.403], [-4.807, 5.665, 2.403], [0.0, 4.532, 2.403], [-1.602, 1.133, 2.403], [-1.602, 6.798, 4.006], [-3.205, 3.399, 4.006], [1.602, 2.266, 4.006], [-3.205, 7.931, 4.006], [-1.602, 2.266, 4.006], [0.0, 3.399, 4.006], [-3.207, 4.526, 5.626], [-1.599, 5.65, 5.599], [-0.009, 0.002, 5.587], [-4.822, 5.666, 5.617], [0.003, 4.532, 5.629], [-1.597, 1.141, 5.615], [-1.614, 6.809, 7.15], [-3.216, 7.907, 7.155], [1.585, 2.282, 7.216], [-1.58, 2.268, 7.229], [-3.2, 3.37, 7.246], [-0.011, 3.446, 7.297], [-3.169, 8.939, 8.758], [1.67, 5.604, 8.808], [-3.208, 4.525, 8.797], [-4.859, 5.644, 8.82], [-1.742, 5.808, 8.855], [-0.069, 4.671, 8.905], [-2.807, 7.451, 10.227], [-1.653, 4.238, 10.517], [-0.869, 2.075, 10.746], [-4.916, 6.575, 10.798], [0.58, 4.08, 10.816], [-3.9, 4.504, 10.828], [-1.709, 7.702, 12.314], [-0.935, 5.471, 12.364], [-2.544, 3.098, 12.384], [1.44, 5.42, 12.447], [-5.824, 5.348, 12.452], [-4.043, 7.788, 12.505], [-1.752, 4.287, 14.211], [-4.931, 6.543, 14.212], [-2.547, 6.5, 14.175], [0.589, 4.222, 14.221], [-0.883, 2.102, 14.227], [-4.103, 4.329, 14.19], [-1.741, 7.679, 16.0], [1.466, 5.417, 15.998], [-5.796, 5.335, 15.986], [-2.601, 3.074, 15.987], [-0.882, 5.497, 15.991], [-4.082, 7.764, 15.987], [-4.943, 6.548, 17.752], [-1.741, 4.28, 17.764], [0.604, 4.207, 17.772], [-2.592, 6.466, 17.769], [-4.081, 4.362, 17.771], [-0.883, 2.099, 17.77], [1.453, 5.416, 19.544], [-1.728, 7.674, 19.544], [-2.548, 3.098, 19.585], [-5.819, 5.353, 19.537], [-4.088, 7.761, 19.532], [-0.899, 5.462, 19.571]]}, "structure_relaxed_in_r2scan": {"lattice_angstrom": [[3.205, 4.532, 0.0], [-6.409, 4.532, 0.0], [-1.605, -1.106, 33.717]], "species": ["Si", "Si", "Co", "Si", "Si", "Co", "Si", "Si", "Co", "Si", "Co", "Si", "B", "P", "P", "B", "P", "B", "P", "P", "B", "B", "P", "B", "B", "P", "B", "P", "B", "P", "B", "P", "B", "P", "B", "P", "B", "P", "B", "P", "B", "P", "B", "P", "B", "P", "B", "P", "B", "P", "B", "P", "B", "P", "B", "P", "B", "P", "B", "P", "B", "P", "B", "P", "B", "P", "B", "P", "B", "P", "B", "P", "B", "P", "B", "B", "P", "P", "B", "P", "B", "P", "P", "B", "Si", "Co", "Si", "Co", "Si", "Si", "Co", "Si", "Si", "Co", "Si", "Si", "Co", "Co", "Si", "Si", "Si", "Si", "Co", "Co", "Si", "Si", "Si", "Si", "Co", "Co", "Si", "Si", "Si", "Si", "Co", "Co", "Si", "Si", "Si", "Si"], "cartesian_positions_angstrom": [[-2.444, 5.549, -12.487], [-4.259, 3.044, -12.443], [-3.395, 7.674, -12.429], [-0.956, 0.824, -12.39], [0.661, 3.195, -12.371], [-0.133, 5.43, -12.293], [-2.313, 2.162, -10.778], [-4.251, 6.321, -10.821], [-3.296, 4.265, -10.82], [-5.679, 4.316, -10.757], [-0.059, 1.953, -10.504], [-1.202, 5.124, -10.23], [1.542, 2.398, -8.912], [-0.14, 3.528, -8.796], [-3.241, 3.365, -8.808], [-1.606, 2.244, -8.782], [-3.131, 7.874, -8.797], [-1.551, 6.675, -8.764], [-4.818, 5.711, -7.284], [1.61, 5.629, -7.224], [-6.382, 4.529, -7.218], [-3.22, 4.552, -7.223], [-1.606, 5.647, -7.149], [-0.01, 4.54, -7.132], [-1.609, 6.805, -5.586], [-3.215, 3.404, -5.62], [1.608, 2.267, -5.627], [-3.197, 7.939, -5.608], [-1.602, 2.259, -5.621], [0.005, 3.384, -5.589], [-3.205, 4.532, -4.006], [-1.602, 5.665, -4.006], [0.0, 0.0, -4.006], [-4.807, 5.665, -4.006], [0.0, 4.532, -4.006], [-1.602, 1.133, -4.006], [-1.602, 6.798, -2.403], [-3.205, 3.399, -2.403], [1.602, 2.266, -2.403], [-3.205, 7.931, -2.403], [-1.602, 2.266, -2.403], [0.0, 3.399, -2.403], [-3.205, 4.532, -0.801], [-1.602, 5.665, -0.801], [0.0, 0.0, -0.801], [-4.807, 5.665, -0.801], [0.0, 4.532, -0.801], [-1.602, 1.133, -0.801], [-1.602, 6.798, 0.801], [-3.205, 3.399, 0.801], [1.602, 2.266, 0.801], [-3.205, 7.931, 0.801], [-1.602, 2.266, 0.801], [0.0, 3.399, 0.801], [-3.205, 4.532, 2.403], [-1.602, 5.665, 2.403], [0.0, 0.0, 2.403], [-4.807, 5.665, 2.403], [0.0, 4.532, 2.403], [-1.602, 1.133, 2.403], [-1.602, 6.798, 4.006], [-3.205, 3.399, 4.006], [1.602, 2.266, 4.006], [-3.205, 7.931, 4.006], [-1.602, 2.266, 4.006], [0.0, 3.399, 4.006], [-3.202, 4.524, 5.622], [-1.597, 5.649, 5.589], [-0.004, 0.007, 5.585], [-4.814, 5.667, 5.619], [0.006, 4.534, 5.625], [-1.593, 1.139, 5.608], [-1.608, 6.811, 7.128], [-3.205, 7.914, 7.149], [1.589, 2.291, 7.218], [-1.574, 2.264, 7.214], [-3.192, 3.366, 7.226], [-0.01, 3.447, 7.284], [-3.15, 8.948, 8.759], [1.679, 5.611, 8.798], [-3.206, 4.517, 8.78], [-4.842, 5.638, 8.805], [-1.741, 5.802, 8.794], [-0.062, 4.667, 8.907], [-2.799, 7.398, 10.235], [-1.661, 4.24, 10.499], [-0.875, 2.071, 10.751], [-4.9, 6.553, 10.81], [0.554, 4.075, 10.827], [-3.916, 4.449, 10.778], [-1.733, 7.72, 12.295], [-0.94, 5.491, 12.366], [-2.557, 3.111, 12.387], [1.409, 5.435, 12.427], [-5.86, 5.335, 12.445], [-4.048, 7.841, 12.485], [-1.749, 4.289, 14.198], [-4.93, 6.552, 14.115], [-2.561, 6.493, 14.164], [0.579, 4.225, 14.206], [-0.891, 2.113, 14.202], [-4.095, 4.341, 14.18], [-1.755, 7.701, 15.983], [1.466, 5.427, 15.971], [-5.785, 5.355, 15.95], [-2.614, 3.082, 15.981], [-0.9, 5.52, 15.978], [-4.097, 7.761, 15.948], [-4.946, 6.561, 17.729], [-1.752, 4.299, 17.748], [0.595, 4.212, 17.738], [-2.587, 6.493, 17.758], [-4.101, 4.362, 17.762], [-0.896, 2.122, 17.742], [1.448, 5.425, 19.509], [-1.727, 7.685, 19.601], [-2.558, 3.102, 19.56], [-5.836, 5.366, 19.504], [-4.101, 7.778, 19.506], [-0.894, 5.469, 19.544]]}}], "notes_on_the_results": {"notes": ["in cell 2 the two interfaces together are rich in the semiconductor's anions, as the search could choose among a face's endings and add atoms; a real contact with fewer to draw on could have another barrier", "the search could add or remove atoms at the chemical potentials given, as if from a reservoir, and the interface energy includes what that gained; had the two crystals been their only source, with pure elements left over, the same cells would give 1.89 J/m², or less if those elements reacted in turn"]}, "run_times": ["structure search with the learned potential PET-MAD, 3 runs (120 to 163 atoms): 647 to 711 s each on 16 vCPUs (Intel Xeon).", "r²SCAN relaxation in our DFT code, 3 runs (120 to 163 atoms): 112 to 240 s each on 16 vCPUs (AMD EPYC, Intel Xeon).", "r²SCAN single point in our DFT code (159 atoms): 675 s on 16 vCPUs (AMD EPYC).", "r²SCAN single point in our DFT code, 2 runs (120 to 163 atoms): 93 to 115 s each on 16 vCPUs (AMD EPYC)."]}